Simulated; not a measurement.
{"formula": "Mg4MnSe5", "space_group": "C2/m", "property": "altermagnetism and spin splitting", "method": {"name": "r²SCAN", "program": "dft", "known_error": "Its classing of a given order agreed with a second analysis for all 137 antiferromagnets in our tests, so it is as sure as the calculated order and structure."}, "notes": ["These values belong to the calculated collinear order, which may well not be the real one, and another order would have others.", "The remaining notes are on the crystal's structure and ground state.", "A non-collinear magnetic order, of which none was calculated, may be lower.", "r²SCAN can choose the wrong magnetic order, or give one to a crystal that really has none."], "caution": "The crystal's structure or ground state is in some doubt; see the notes after the results.", "values": {"is_altermagnet": false, "largest_spin_moment_within_a_sphere_μB": 4.45}, "structure": {"cell": {"a": 12.82, "b": 3.867, "c": 9.47, "beta": 119.5}, "sites": [["Mg", "4i", 0.2003, 0, 0.8001], ["Mg", "4i", 0.4003, 0, 0.6006], ["Mn", "2a", 0, 0, 0], ["Se", "2c", 0, 0, 0.5], ["Se", "4i", 0.1996, 0, 0.2994], ["Se", "4i", 0.4004, 0, 0.0995]], "relaxed_in": "r²SCAN", "starting_structure": "a calculated one from the Alexandria database"}, "ground_state": {"method": "r²SCAN", "program": "dft", "energy_above_hull_meV_per_atom": 22, "magnetic_order": "antiferromagnetic"}, "notes_on_the_results": {"notes": ["In the calculated order, spins are opposed in all of the Mn–Mn pairs at 3.87 Å. The real crystal's pattern can be another.", "It isn't an altermagnet, since a translation takes one spin's atoms to the other's, which makes the two spins' bands the same at every k-point. None of the orders that were searched is one.", "The remaining notes are on the crystal's structure and ground state.", "Another structure of this formula, one built by analogy with a form of Zn₄MnSe₅, in space group Cm, lies 14 meV per atom below the crystal.", "Without a U, the gap in r²SCAN of a compound with moments on an open d shell can be several times too narrow."]}}